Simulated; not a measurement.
{"property": "hyperfine couplings of a paramagnetic defect, as ESR and ENDOR would see them", "host": "monoclinic HfO₂", "formula": "HfO2", "defect": "In on a site of Hf next to an interstitial H", "symbol": "In_Hf–H_i", "charge": 1, "spin_S": "1/2", "method": "Every coupling is calculated by DFT, and not measured, in the plane-wave PAW program VASP 6.6.1 (a patched build), with the tensors as in Szász, Hornos, Marsman and Gali (Phys. Rev. B 88, 075202). Each is under its method's name: the screened hybrid HSE06; DD-PBE0, an unscreened hybrid with a share of 1/ε∞ = 0.22 of exact exchange (with ε∞ from r²SCAN in our DFT code); the meta-GGA r²SCAN; or the GGA PBEsol. With less exact exchange a trapped carrier tends to spread further. The cell has 144 sites, on r²SCAN's lattice from our DFT code, with the Γ point alone, a cutoff of 400 eV and the PAW files H, Hf_sv, In_d and O. The starting structure and the spin came from an earlier search over sites, shapes and spins, in r²SCAN and HSE06 in our DFT code. HSE06 relaxed it at that spin, aiming at forces under 0.05 eV/Å. Each method was then made self-consistent at that one structure and spin, from HSE06's orbitals. The contact term includes VASP's perturbative term for the core's polarisation at O, which VASP finds with a GGA's potential in every method. It leaves out the frozen core's polarisation at Hf and In. No quadrupole coupling is given for Hf, as the field gradient there depends too much on the PAW file or on spin–orbit coupling. The calculation is scalar-relativistic, with no spin–orbit coupling, and so has no g shift and no orbital term. It has no vibrations either. Nuclear spins, moments and abundances are from EasySpin's table, after Stone (IAEA INDC(NDS)-0658 and 0650).", "lab_check": "For nuclei other than transition-metal guests' own, the method passed its check against 73 measured couplings of 45 centres: HSE06's median error in a coupling's size was 7%, with 65 within 30%. DD-PBE0's was 7%, r²SCAN's 10% and PBEsol's 19%. HSE06's median error in 16 measured quadrupole couplings' sizes was 8%, and 58 of 71 centres had the point group of their source's model. Signs weren't checked, and many of the measured values were read from abstracts or from others' tables. Another 8 measured centres have no finished calculation.", "known_error": "In tests in HSE06 on a few centres, the largest coupling of the atom with the most spin changed by up to 7% in a cell twice as large (5 centres, in SiC, AlN, Si₃N₄ and HfO₂), by up to 3% with a higher cutoff and finer grids (9 centres), and by under 1% when relaxed further (10). In the first two of those tests, weaker couplings changed by up to 11% and 6%. All of those were at the Γ point. For five more centres in smaller cells of InGaZnO₄, In₂O₃ and ZnO, three of them at a mean-value point, the higher cutoff and finer grids changed none by over 4%. In narrower gaps the spin reaches further, and the errors are larger: for Se⁺ in Si, in PBEsol, 512 sites on a mesh changed the nearest Si's coupling by about 20%, and a weaker one by over a factor of two. Each PAW file was tested on a few small radicals or free ions, against all-electron X2C in PySCF in the same functional, with the coupling's operator by our own code. Each isotope below has VASP's error in a for the worst test with s-like spin, and for the worst with pure p or d spin, whose a comes from polarisation alone, where there was such a test. Those errors are percentages of the all-electron HSE06 value, and a positive one lies on the side away from zero. With p or d spin, much of r²SCAN's and PBEsol's difference from HSE06 in a is this error in the core's treatment, so b and the atoms' spins compare the functionals more fairly. The field gradients weren't tested in that way. Quadrupole couplings of B, Zn, Ga, Ge and In may be somewhat off. Searching 61 defects again, with three times the random moves, found a lower state at 7 of their 183 stable charges (4%).", "definitions": "Couplings are for H = S·A·I, with the state's whole spin S, and include the sign of the isotope's magnetic moment. The isotropic part a is the contact term. The axial part b is half of the dipolar principal value of largest size, so an axial tensor has a + 2b along its axis and a − b across it. At g = 2, 28.0 MHz splits a line by 1 mT. Vzz is the electric field gradient's principal value of largest size, and η is |Vxx − Vyy|/|Vzz|. In the methods other than HSE06, b and Vzz are from the principal values whose axes lie nearest to HSE06's. An atom's spin is the net spin, in electrons, of all the space that is nearer to it than to any other atom, so a vacancy's is shared among its neighbours. The parts by angular momentum are those within its PAW sphere, which misses much of a diffuse orbital and can take in some of a neighbour's. Places are in Å from the defect's middle. They and the axes are in the Cartesian frame of the primitive cell below. A small v is a vacancy.", "structure_in_HSE06": {"in_words": "One H lies between the sites, with 1 O at 0.97 Å. One In lies on a 7-fold site of Hf, with 7 O at 2.07 to 2.51 Å and 1 H at 2.65 Å. Those two atoms are 2.65 Å apart.", "atoms_as_element_x_y_z_spin": ["H 0.37 1.27 -0.03 0.00", "In -0.37 -1.27 0.03 0.00", "O 0.80 0.52 -0.48 0.01", "O 1.40 2.93 0.33 0.00", "O 1.48 -2.14 0.38 0.03", "O -1.02 -2.66 -1.43 0.00", "O -1.82 0.01 1.06 0.02", "O -1.44 -2.74 1.27 0.00", "O -0.94 2.57 -1.36 0.00", "O -1.43 -0.05 -1.66 0.00", "Hf 2.73 1.51 -0.39 0.00", "O -1.39 2.52 1.23 0.00", "O 0.45 -0.47 2.26 0.63", "Hf 0.09 1.06 -2.62 0.00", "O 1.86 2.10 -2.25 0.00", "Hf -0.31 4.08 0.04 0.00", "Hf -2.53 1.45 -0.41 0.00", "Hf -0.83 1.10 2.68 -0.02", "O 0.08 0.27 4.43 0.31"]}, "spin_on_all_atoms_by_element": {"HSE06": {"H": 0.0, "Hf": -0.03, "In": 0.0, "O": 1.03}, "DD-PBE0": {"H": 0.0, "Hf": -0.03, "In": 0.0, "O": 1.03}, "r²SCAN": {"H": 0.0, "Hf": -0.03, "In": 0.0, "O": 1.03}, "PBEsol": {"H": 0.0, "Hf": -0.03, "In": 0.0, "O": 1.02}}, "isotopes": {"¹¹⁵In": {"I": "9/2", "γ/2π_MHz/T": 9.386, "Q_barn": 0.77, "natural_abundance_percent": 95.71, "tests_on_radicals": {"with s-like spin": {"all_electron_a_in_HSE06_MHz": 3007, "VASP's_error_percent": {"HSE06": -3, "r²SCAN": 0, "PBEsol": 1}}, "with pure p spin": {"all_electron_a_in_HSE06_MHz": -489, "VASP's_error_percent": {"HSE06": -3, "r²SCAN": 2, "PBEsol": -2}}, "VASP's_error_in_b_in_HSE06_percent": 0}}, "¹H": {"I": "1/2", "γ/2π_MHz/T": 42.577, "natural_abundance_percent": 99.9885, "tests_on_radicals": {"with s-like spin": {"all_electron_a_in_HSE06_MHz": 1440, "VASP's_error_percent": {"HSE06": 0, "r²SCAN": 1, "PBEsol": 0}}}}, "¹⁷O": {"I": "5/2", "γ/2π_MHz/T": -5.774, "Q_barn": -0.0256, "natural_abundance_percent": 0.038, "tests_on_radicals": {"with s-like spin": {"all_electron_a_in_HSE06_MHz": -275, "VASP's_error_percent": {"HSE06": 3, "r²SCAN": 15, "PBEsol": 6}}, "with pure p spin": {"all_electron_a_in_HSE06_MHz": -58.8, "VASP's_error_percent": {"HSE06": 5, "r²SCAN": 69, "PBEsol": 19}}, "VASP's_error_in_b_in_HSE06_percent": 2}}, "¹⁷⁷Hf": {"I": "7/2", "γ/2π_MHz/T": 1.728, "Q_barn": 3.37, "natural_abundance_percent": 18.6, "tests_on_radicals": {"with pure d spin": "none", "with s-like spin": {"all_electron_a_in_HSE06_MHz": 511, "VASP's_error_percent": {"HSE06": 10, "r²SCAN": 10, "PBEsol": 12}}, "VASP's_error_in_b_in_HSE06_percent": -7}}}, "about_the_shells": "No symmetry was imposed on the runs. The approximate point group has those of the crystal's operations that keep the nearby atoms within 0.07 Å (0.2 Å in a flexible network, if its bonds match), and the main spins and their couplings within 15%, in HSE06 or on a mesh if one was run. Spins and tensors are averaged over it, since the supercell and its k-point often have less symmetry than the defect. Where they split like nuclei by more than that, the group found is too low. A shell is the nuclei of one element that lie about as far from the defect's middle and whose principal values match within about 5% of the largest, by symmetry or by chance. Its values are their mean, and its place, neighbours and axis are those of one of them. Only the defect's own atoms, those with the most spin and the most strongly coupled are given, and none that lies nearly as close to the defect's image in the next cell. The values are for one frozen structure, whose spin can be gathered on fewer atoms than ESR finds. A real centre that hops or tunnels between like distortions shows their average, and one on another of the host's sites may differ.", "approximate_point_group": "C1", "shells": [{"nucleus": "¹¹⁵In", "count": 1, "role": "the defect's own", "place_Å": "-0.37 -1.27 0.03", "from_the_nearest_atom_with_the_most_spin_Å": 2.51, "neighbours": "6 O at 2.07 to 2.33 Å", "spin_on_each_atom": {"HSE06": 0.001, "DD-PBE0": 0.001, "r²SCAN": 0.001, "PBEsol": 0.003}, "spin_in_its_sphere_in_HSE06": {"s": -0.005, "p": -0.003, "d": 0.005}, "isotropic_a_MHz": {"HSE06": -120, "DD-PBE0": -116, "r²SCAN": -114, "PBEsol": -71.5}, "axial_b_MHz": {"HSE06": 2.3, "DD-PBE0": 2.29, "r²SCAN": 1.96, "PBEsol": 2.38}, "principal_values_in_HSE06_MHz": [-123, -122, -115], "axis_of_b_in_HSE06": "0.19 0.38 0.91", "quadrupole_coupling_eQVzz/h_MHz": {"HSE06": 143, "DD-PBE0": 142, "r²SCAN": 136, "PBEsol": 135}, "η_in_HSE06": 0.64}, {"nucleus": "¹H", "count": 1, "role": "the defect's own", "place_Å": "0.37 1.27 -0.03", "from_the_nearest_atom_with_the_most_spin_Å": 2.88, "neighbours": "1 O at 0.97 Å and 1 Hf at 2.40 Å", "spin_on_each_atom": {"HSE06": -0.001, "DD-PBE0": -0.001, "r²SCAN": -0.001, "PBEsol": 0.0}, "isotropic_a_MHz": {"HSE06": -0.42, "DD-PBE0": -0.42, "r²SCAN": -0.51, "PBEsol": -0.46}, "axial_b_MHz": {"HSE06": 2.25, "DD-PBE0": 2.21, "r²SCAN": 2.03, "PBEsol": 1.77}, "principal_values_in_HSE06_MHz": [4.08, -3.42, -1.93], "axis_of_b_in_HSE06": "0.04 -0.68 0.74"}, {"nucleus": "¹⁷O", "count": 1, "role": "the one with the most spin in HSE06", "place_Å": "0.45 -0.47 2.26", "neighbours": "2 Hf at 2.07 to 2.11 Å and 1 O at 2.32 Å", "spin_on_each_atom": {"HSE06": 0.63, "DD-PBE0": 0.617, "r²SCAN": 0.566, "PBEsol": 0.481}, "spin_in_its_sphere_in_HSE06": {"s": 0.011, "p": 0.526}, "isotropic_a_MHz": {"HSE06": -49.2, "DD-PBE0": -46.1, "r²SCAN": -79.0, "PBEsol": -27.7}, "core's_part_of_a_in_HSE06_MHz": 84.0, "axial_b_MHz": {"HSE06": -98.0, "DD-PBE0": -96.2, "r²SCAN": -88.6, "PBEsol": -73.0}, "principal_values_in_HSE06_MHz": [-245, 49.7, 48.0], "axis_of_b_in_HSE06": "0.04 0.07 1.00", "quadrupole_coupling_eQVzz/h_MHz": {"HSE06": -11.7, "DD-PBE0": -11.4, "r²SCAN": -10.2, "PBEsol": -8.4}, "η_in_HSE06": 0.31}, {"nucleus": "¹⁷O", "count": 1, "place_Å": "0.08 0.27 4.43", "from_the_nearest_atom_with_the_most_spin_Å": 2.32, "neighbours": "3 Hf at 2.09 to 2.14 Å and 1 O at 2.32 Å", "spin_on_each_atom": {"HSE06": 0.307, "DD-PBE0": 0.312, "r²SCAN": 0.316, "PBEsol": 0.311}, "spin_in_its_sphere_in_HSE06": {"s": 0.008, "p": 0.265}, "isotropic_a_MHz": {"HSE06": -47.5, "DD-PBE0": -44.9, "r²SCAN": -59.8, "PBEsol": -29.8}, "core's_part_of_a_in_HSE06_MHz": 43.0, "axial_b_MHz": {"HSE06": -50.4, "DD-PBE0": -51.0, "r²SCAN": -51.2, "PBEsol": -48.3}, "principal_values_in_HSE06_MHz": [-148, 3.39, 2.5], "axis_of_b_in_HSE06": "-0.31 0.49 0.81", "quadrupole_coupling_eQVzz/h_MHz": {"HSE06": -4.7, "DD-PBE0": -4.8, "r²SCAN": -4.86, "PBEsol": -4.63}, "η_in_HSE06": 0.3}, {"nucleus": "¹⁷⁷Hf", "count": 1, "place_Å": "-0.83 1.10 2.68", "from_the_nearest_atom_with_the_most_spin_Å": 2.07, "neighbours": "7 O at 2.07 to 2.20 Å", "spin_on_each_atom": {"HSE06": -0.018, "DD-PBE0": -0.017, "r²SCAN": -0.016, "PBEsol": -0.012}, "spin_in_its_sphere_in_HSE06": {"s": -0.001, "p": -0.001, "d": -0.018}, "isotropic_a_MHz": {"HSE06": -22.5, "DD-PBE0": -21.9, "r²SCAN": -21.3, "PBEsol": -17.4}, "axial_b_MHz": {"HSE06": 0.74, "DD-PBE0": 0.72, "r²SCAN": 0.69, "PBEsol": 0.5}, "principal_values_in_HSE06_MHz": [-23.5, -22.9, -21.0], "axis_of_b_in_HSE06": "0.76 0.63 0.13"}, {"nucleus": "¹⁷O", "count": 1, "place_Å": "1.48 -2.14 0.38", "from_the_nearest_atom_with_the_most_spin_Å": 2.72, "neighbours": "2 Hf at 2.06 to 2.09 Å and 1 In at 2.07 Å", "spin_on_each_atom": {"HSE06": 0.031, "DD-PBE0": 0.031, "r²SCAN": 0.035, "PBEsol": 0.037}, "spin_in_its_sphere_in_HSE06": {"s": 0.001, "p": 0.028}, "isotropic_a_MHz": {"HSE06": -6.73, "DD-PBE0": -6.44, "r²SCAN": -7.64, "PBEsol": -4.82}, "core's_part_of_a_in_HSE06_MHz": 4.57, "axial_b_MHz": {"HSE06": -5.59, "DD-PBE0": -5.65, "r²SCAN": -6.17, "PBEsol": -6.04}, "principal_values_in_HSE06_MHz": [-17.9, -1.16, -1.12], "axis_of_b_in_HSE06": "-0.61 0.65 0.45", "quadrupole_coupling_eQVzz/h_MHz": {"HSE06": -2.88, "DD-PBE0": -2.87, "r²SCAN": -2.67, "PBEsol": -2.73}, "η_in_HSE06": 0.67}, {"nucleus": "¹⁷⁷Hf", "count": 1, "place_Å": "2.23 -1.60 2.26", "from_the_nearest_atom_with_the_most_spin_Å": 2.11, "neighbours": "7 O at 2.05 to 2.27 Å", "spin_on_each_atom": {"HSE06": -0.007, "DD-PBE0": -0.007, "r²SCAN": -0.008, "PBEsol": -0.006}, "spin_in_its_sphere_in_HSE06": {"p": -0.001, "d": -0.008}, "isotropic_a_MHz": {"HSE06": -16.1, "DD-PBE0": -15.6, "r²SCAN": -16.0, "PBEsol": -12.5}, "axial_b_MHz": {"HSE06": -0.66, "DD-PBE0": -0.63, "r²SCAN": -0.56, "PBEsol": -0.41}, "principal_values_in_HSE06_MHz": [-17.4, -15.7, -15.1], "axis_of_b_in_HSE06": "0.80 -0.59 0.12"}, {"nucleus": "¹⁷O", "count": 1, "place_Å": "-1.82 0.01 1.06", "from_the_nearest_atom_with_the_most_spin_Å": 2.61, "neighbours": "3 Hf at 2.17 to 2.27 Å and 1 In at 2.19 Å", "spin_on_each_atom": {"HSE06": 0.022, "DD-PBE0": 0.023, "r²SCAN": 0.026, "PBEsol": 0.028}, "spin_in_its_sphere_in_HSE06": {"p": 0.021}, "isotropic_a_MHz": {"HSE06": -1.88, "DD-PBE0": -1.7, "r²SCAN": -2.62, "PBEsol": -0.78}, "core's_part_of_a_in_HSE06_MHz": 3.44, "axial_b_MHz": {"HSE06": -4.22, "DD-PBE0": -4.28, "r²SCAN": -4.73, "PBEsol": -4.67}, "principal_values_in_HSE06_MHz": [-10.3, 2.53, 2.15], "axis_of_b_in_HSE06": "0.99 -0.17 0.01", "quadrupole_coupling_eQVzz/h_MHz": {"HSE06": -1.34, "DD-PBE0": -1.36, "r²SCAN": -1.37, "PBEsol": -1.37}, "η_in_HSE06": 0.06}], "agreement_between_methods": {"about": "Each is against HSE06. The overlap is 1 − Σ|s − s′|/Σ(|s| + |s′|) over all atoms, and is 1 where their spins are the same. The counts and the mean are over the shells above that have a principal value of 5 MHz or more in HSE06, and the mean is of the changes' sizes, in the principal value whose axis lies nearest to that of HSE06's largest. DD-PBE0 has nearly HSE06's share of exact exchange in this host, so their agreement is little test.", "DD-PBE0": {"overlap_of_the_atoms'_spins": 0.99, "shells_with_the_same_sign_of_a": "7 of 7", "same_strongest_shell": true, "mean_change_in_the_largest_principal_value_percent": 2}, "r²SCAN": {"overlap_of_the_atoms'_spins": 0.94, "shells_with_the_same_sign_of_a": "7 of 7", "same_strongest_shell": true, "mean_change_in_the_largest_principal_value_percent": 8}, "PBEsol": {"overlap_of_the_atoms'_spins": 0.86, "shells_with_the_same_sign_of_a": "7 of 7", "same_strongest_shell": true, "mean_change_in_the_largest_principal_value_percent": 20}}, "host_crystal": {"space_group": "P2_1/c", "primitive_cell_Å": ["5.1136 0.0000 -0.0068", "0.0000 5.1816 0.0000", "-0.8647 0.0000 5.2237"], "supercell_matrix": [[-1, 2, -1], [1, 2, 1], [2, -1, -1]], "nearest_image_Å": 12.4}, "run_times": ["a rough start in PBEsol or PBEsol+U, an HSE06 relaxation, and the couplings in HSE06 and then in the three other methods, in VASP (145 atoms): 10,004 s on 16 vCPUs (AMD EPYC)."]}